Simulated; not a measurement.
{"formula": "TaNiAl", "space_group": "Amm2", "property": "Bader charges", "method": {"name": "r²SCAN, with Bader's analysis of the density", "program": "our DFT code", "known_error": "In our tests on over 100 crystals, our DFT code's and VASP's mean charges of an element differed by 0.01 e in the median, and by about 0.3 e at most, in perchlorates, where our DFT code's match a calculation with all the electrons."}, "notes": ["Sites are numbered by element in the order of the structure's list, and are given only where an element's atoms differ by 0.05 e or more.", "A Bader charge is not an oxidation state: in a salt it's usually smaller, and in an alloy it also counts how the atoms share the space.", "Our own script averages the atoms' charges, and gives any maximum of the density on a bond between two like atoms of a non-metal or metalloid to those atoms.", "Electrons between the atoms, as in an electride, count as an atom's unless the density has a maximum there.", "The values leave out spin–orbit coupling."], "caution": "The crystal's structure or ground state is in some doubt; see the notes after the results.", "values": {"mean_charges_e": {"Ta": 0.57, "Ni": -1.62, "Al": 1.06}, "charges_of_unlike_sites_e": {"Ta1": 0.64, "Ta2": 0.49, "Ni1": -1.03, "Ni2": -3.1, "Ni3": -1.19, "Al1": 1.38, "Al2": 0.73}, "mean_basin_volumes_Å3": {"Ta": 16.5, "Ni": 16.4, "Al": 8.8}}, "structure": {"cell": {"a": 7.958, "b": 4.99, "c": 8.407}, "sites": [["Ta", "4c", 0.1784, 0, 0], ["Ta", "4c", 0.3033, 0, 0.3286], ["Ni", "2a", 0, 0, 0.4927], ["Ni", "2b", 0.5, 0, 0.8236], ["Ni", "4d", 0, 0.2407, 0.2496], ["Al", "4c", 0.2374, 0, 0.6701], ["Al", "4e", 0.5, 0.2427, 0.0697]], "relaxed_in": "r²SCAN", "starting_structure": "a calculated one from the Materials Project"}, "ground_state": {"method": "r²SCAN", "program": "our DFT code", "energy_above_hull_meV_per_atom": 34, "magnetic_order": "antiferromagnetic", "kind_of_order_is_decided_in_this_method": false}, "notes_on_the_results": {"notes": ["The remaining notes are on the crystal's structure and ground state.", "The crystal lies 34 meV per atom above another structure of this formula, one from Alexandria in space group Imma.", "The magnetic order is undecided, since the lowest states are too close to rank with confidence. DFT often gives a metal weak moments that the real one lacks, so this one's may not be real."]}, "run_times": {"this_property": ["Our DFT code, r²SCAN single point with Bader charges (24 atoms, 300 k-points, spin-polarised): 1.7 min on 16 vCPUs (AMD EPYC)."]}}